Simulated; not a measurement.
{"formula": "SrPdCuAs2", "space_group": "P4/nmm", "property": "relaxed structure and formation energy", "method": {"name": "r²SCAN", "program": "dft", "known_error": "On compounds other than oxides and halides in our tests, it missed measured formation enthalpies by 0.06 eV per atom and volumes by 1.6% on average. Its competing phases and elements may have used any of our builds. Put on one zero, their energies agreed within 0.13 meV per atom in nine of ten, but about one magnetic run in fifty ended in another state."}, "notes": ["A learned potential took the relaxation's first steps, and DFT finished it. No distortion of lower symmetry was looked for, except any that an order of spins or orbitals brings, so the crystal may be unstable against one.", "The hull is built from a list of measured and predicted phases of these elements, in the same method. Most of those were relaxed by a learned potential and then loosely by DFT, which in a few left the potential's cell as it was.", "In our tests the cohesive energies of 22 transition metals missed by 0.4 eV per atom on average, and a compound carries its elements' errors in proportion.", "The states at the Fermi level are averaged over about 0.1 eV.", "A label such as As1 counts that element's sites, in the structure's order.", "The formation energy is relative to fcc Sr (ferromagnetic in r²SCAN, unlike the real metal; the moments lower that metal by about 8 meV per Sr atom), fcc Pd (ferromagnetic in r²SCAN, unlike the real metal; the moments lower that metal by about 10 meV per Pd atom), fcc Cu and black As (not its usual form).", "Our list of phases has no other structure of this formula, so none was compared."], "structure": {"origin_choice": 2, "cell": {"a": 4.371, "c": 10.187}, "sites": [["Sr", "2c", 0.25, 0.25, 0.2465], ["Pd", "2c", 0.25, 0.25, 0.6236], ["Cu", "2a", 0.75, 0.25, 0], ["As", "2b", 0.75, 0.25, 0.5], ["As", "2c", 0.25, 0.25, 0.8734]], "relaxed_in": "r²SCAN", "before_relaxation": {"source": "a calculated one from the Open Quantum Materials Database", "space_group": "P4/nmm", "origin_choice": 2, "cell": {"a": 4.376, "c": 10.337}, "sites": [["Sr", "2c", 0.25, 0.25, 0.2448], ["Pd", "2c", 0.25, 0.25, 0.6269], ["Cu", "2a", 0.75, 0.25, 0], ["As", "2b", 0.75, 0.25, 0.5], ["As", "2c", 0.25, 0.25, 0.8734]]}}, "values": {"formation_energy_eV_per_atom": -0.719, "energy_above_hull_meV_per_atom": 12, "cohesive_energy_eV_per_atom": 3.83, "band_gap_eV": 0.0, "states_at_fermi_level_per_eV_per_atom": 0.28, "unenhanced_sommerfeld_coefficient_mJ_per_K2_per_mol_of_atoms": 0.66, "density_g_per_cm3": 6.95, "volume_Å3_per_atom": 19.46, "magnetic_order": "none", "dimensions_of_bonding": 3, "is_polar": false, "nearest_neighbours_Å": {"Pd–As": 2.52, "Cu–As": 2.54, "Sr–As": 3.32}, "neighbours": {"Sr": "8 As (4 at 3.32 and 4 at 3.38 Å), 4 Cu at 3.33 Å and 4 Pd at 3.36 Å [1 more As at 3.80 Å]", "Pd": "5 As (4 at 2.52 and 1 at 2.54 Å) [distorted PdAs₅ square pyramid]", "Cu": "4 As at 2.54 Å and 4 Cu at 3.09 Å [CuAs₄ tetrahedron, angles 105 to 119°]", "As1": "4 Pd at 2.52 Å and 4 Sr at 3.38 Å", "As2": "4 Cu at 2.54 Å, 1 Pd at 2.54 Å and 4 Sr at 3.32 Å"}, "shortest_distances_of_other_pairs_Å": {"Pd–Pd": 3.99}, "lowest_mixture_of_other_formulas": [{"formula": "SrPd4As6", "space_group": "C2/c", "share_of_atoms": 0.4, "formation_energy_eV_per_atom": -0.581, "structure_is_by_analogy": true}, {"formula": "SrCuAs", "space_group": "P6_3/mmc", "share_of_atoms": 0.382, "formation_energy_eV_per_atom": -0.944, "structure_is_from": "the Materials Project"}, {"formula": "Sr2Pd3As3", "space_group": "Immm", "share_of_atoms": 0.145, "formation_energy_eV_per_atom": -0.951, "structure_is_by_analogy": true}, {"formula": "Cu", "share_of_atoms": 0.073}], "energy_above_that_mixture_meV_per_atom": 12}, "notes_on_the_results": {"notes": ["Through its 8 As, Sr shares faces with 4 Sr and 5 Pd, edges with 4 Sr and 4 Cu, and corners with 4 Sr, 4 Pd and 8 Cu. Through its 5 As, Pd shares faces with 5 Sr, edges with 4 Pd, and corners with 4 Sr, 4 Pd (Pd–As–Pd 120°) and 4 Cu. Through its 4 As, Cu shares edges with 4 Sr and 4 Cu, and corners with 8 Sr, 4 Pd and 4 Cu (Cu–As–Cu 119°).", "No lower state came from starting with parallel or opposed spins."]}, "run_times": {"relaxation_and_ground_state": ["The learned potential PET-MAD, first guess at the structure, which DFT may not use (10 atoms): 12 s on 4 vCPUs (AMD EPYC).", "r²SCAN single point, 8 runs (10 atoms): from 6 s (192 k-points, light settings) to 22 s (192 k-points, spin-polarised, light settings) on 4 vCPUs (AMD EPYC), summing to 1.9 min.", "r²SCAN single point, 4 runs (20 atoms, spin-polarised, light settings): from 16 s (98 k-points) to 24 s (96 k-points) on 16 vCPUs (AMD EPYC), summing to 76 s.", "r²SCAN relaxation (10 atoms, 196 k-points, 6 steps): 21 s on 4 vCPUs (AMD EPYC).", "r²SCAN single point with band energies (10 atoms, 256 k-points, bands at 115 k-points): 11 s on 16 vCPUs (AMD EPYC).", "Together these used 33 vCPU-minutes."]}}